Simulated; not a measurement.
{"material": "amorphous B₆₂Si₂₂Zn₁₆ oxide", "family": "silicate glasses and oxynitrides", "design": {"base": "B", "second": "Zn", "second_percent": 16, "third": "Si", "third_percent": 22, "fourth": null, "fourth_percent": 0, "nitrogen": 0}, "nominal_atomic_percent": {"B": 24.51, "O": 60.47, "Si": 8.7, "Zn": 6.32}, "method": "One cell of this glass, which learned potentials quenched from the melt and DFT then relaxed. One cell's values scatter about the glass's. Springs kept the hot anions from pairing. So fast a quench leaves more disorder than a real glass has, and the composition may really crystallise or unmix. VASP then calculated the cells in r²SCAN+rVV10 at one k-point, without spin. A cell counts as relaxed if no force is over 0.15 eV/Å. A learned potential proposes how the ions follow a strain or a field, and directions in which it slides are pinned. That can leave one cell's modulus a fifth too high. The moduli are Voigt's averages, an upper bound. Neighbours are counted within 1.32 times the cation's usual distance to its three nearest anions, and their means are over the cations. The mean bond length averages each kind of bond's median. The formation energy is from the elements' crystals and molecules, whose runs had their own cutoff and k-meshes, with no correction. The electrons' responses are plain r²SCAN's. The spectrum is of independent electrons on a finer mesh, with the empty bands raised by HSE06's shift. Tauc's line is fitted where α is 30,000 to 200,000 per cm, and no gap is given where it ends well below the cells' lowest transitions. The index is at 633 nm, from ε∞ in a finite field, with that spectrum's dispersion.", "check_against_measurements": {"summary": "Against measurements on dense films and bulk glasses of oxides and oxynitrides, this method's mean error, and its root-mean-square error in a change, were: density 1% low and 5% (45 cases); Young's modulus 18% low and 21% (29 cases); index 1% high and 3% (34 cases); dielectric constant κ 3% low and 37% (76 cases); Tauc gap 13% low and 23% (31 cases, and 1 with no value). Over amorphous materials of all sorts, they were 1% high and 2% for 50 bond lengths, and 1% high and 13% for 53 coordination numbers. No formation energy or thermal conductivity was compared.", "properties": {"density": {"bar": "met", "least_change_taken_as_resolved": "12%"}, "Young's modulus": {"bar": "missed, with an error in a change of 21% (23% among films), against a bar of 11% and 64% for predicting no change", "least_change_taken_as_resolved": "26%"}, "refractive index": {"bar": "missed, with an error in a change of 4.1% among films, against a bar of 3.5% and 19% for predicting no change", "least_change_taken_as_resolved": "7%"}, "dielectric constant κ": {"bar": "missed, with an error in a change of 37% (45% among films), against a bar of 15% and 90% for predicting no change", "least_change_taken_as_resolved": "57%"}, "Tauc gap": {"bar": "missed, with an error in a change of 23%, against a bar of 9% and 39% for predicting no change", "least_change_taken_as_resolved": "26%"}, "mean bond length": {"bar": "missed, with an error in a change of 2.7% among films, against a bar of 2% and 22% for predicting no change", "least_change_taken_as_resolved": "4%"}, "mean coordination number": {"bar": "missed, with an error in a change of 13% (15% among films), against a bar of 10% and 69% for predicting no change", "least_change_taken_as_resolved": "17%"}}}, "atoms_in_the_cell": {"B": 24, "O": 59, "Si": 8, "Zn": 7}, "density_g_per_cm3": 2.383, "youngs_modulus_gpa": 34.445, "mean_coordination": 3.385, "mean_bond_length_angstrom": 1.557, "formation_energy_ev_per_atom": -2.471, "static_dielectric_constant": 4.692, "refractive_index": 1.509, "tauc_gap_ev": 5.862, "bulk_modulus_gpa": 18.529, "shear_modulus_gpa": 14.471, "electronic_dielectric_constant": 2.249, "hse06_gap_between_levels_at_gamma_ev": 5.904, "failures": [], "structure_from_the_learned_potential": {"cubic_cell_side_angstrom": 10.976, "positions_angstrom": {"B": [[5.983, 7.236, 1.813], [1.03, 8.825, 8.851], [4.218, 6.08, 6.514], [2.145, 9.377, 6.704], [4.639, 9.909, 9.318], [1.715, 5.086, 4.209], [8.487, 6.968, 9.39], [7.892, 7.393, 3.685], [8.749, 8.691, 0.374], [5.205, 1.112, 10.029], [1.324, 10.923, 2.766], [8.229, 5.656, 5.407], [3.021, 1.52, 0.066], [5.538, 10.454, 3.805], [0.503, 2.701, 6.98], [1.968, 7.729, 2.337], [4.341, 2.458, 4.402], [1.716, 5.925, 6.662], [4.08, 4.901, 4.389], [6.248, 4.778, 1.216], [3.69, 0.296, 7.431], [2.895, 2.34, 6.585], [8.864, 2.475, 10.962], [4.159, 0.99, 2.292]], "O": [[7.564, 6.686, 4.806], [9.13, 7.987, 3.57], [7.295, 6.549, 8.859], [9.903, 5.869, 2.339], [9.472, 3.336, 2.805], [3.0, 6.026, 7.144], [0.849, 10.296, 1.658], [0.727, 7.665, 2.937], [0.862, 7.583, 9.491], [2.979, 2.505, 5.222], [5.944, 4.072, 0.085], [2.543, 8.671, 5.608], [0.007, 2.435, 5.746], [5.223, 1.545, 5.026], [4.03, 1.779, 10.136], [4.648, 10.61, 8.134], [0.674, 4.362, 3.61], [3.057, 7.958, 3.128], [7.312, 2.133, 3.593], [5.29, 10.697, 10.34], [4.346, 6.003, 5.154], [0.642, 5.889, 7.475], [4.094, 8.736, 9.514], [10.572, 2.737, 8.001], [3.916, 2.044, 3.074], [6.332, 1.766, 9.71], [6.763, 10.672, 4.35], [9.955, 8.159, 0.987], [8.362, 8.077, 10.192], [1.443, 5.775, 5.321], [2.59, 10.664, 6.894], [5.332, 8.29, 1.266], [1.839, 2.87, 7.283], [10.143, 2.122, 10.866], [8.128, 9.709, 0.932], [0.958, 9.906, 9.616], [3.414, 0.762, 1.172], [2.102, 7.643, 0.995], [9.313, 5.036, 4.828], [1.257, 8.761, 7.498], [9.618, 6.309, 9.083], [3.825, 1.639, 7.285], [7.785, 5.177, 6.598], [7.139, 4.327, 2.142], [5.207, 0.047, 2.53], [6.356, 4.102, 8.45], [2.22, 10.424, 3.684], [0.859, 1.224, 2.887], [7.022, 7.495, 2.655], [1.769, 1.921, 10.835], [5.613, 5.982, 1.387], [8.061, 2.053, 1.048], [4.66, 9.602, 4.382], [2.918, 4.881, 3.624], [7.694, 1.505, 6.159], [8.314, 3.329, 10.03], [5.325, 6.208, 7.284], [0.763, 4.942, 9.979], [4.86, 3.812, 4.437]], "Si": [[10.173, 7.464, 2.451], [6.696, 5.532, 7.765], [10.053, 4.689, 3.43], [3.115, 9.17, 4.194], [7.955, 2.932, 2.4], [6.699, 3.346, 9.82], [0.271, 6.114, 9.055], [6.812, 1.272, 4.872]], "Zn": [[3.767, 7.985, 0.191], [6.286, 9.982, 0.969], [0.334, 1.104, 0.946], [1.231, 2.373, 4.275], [0.53, 3.106, 9.756], [0.755, 8.956, 0.269], [9.15, 2.314, 6.805]]}}, "structure_relaxed_by_dft": {"cubic_cell_side_angstrom": 10.952, "positions_angstrom": {"B": [[6.048, 7.276, 1.81], [1.217, 8.779, 8.839], [4.234, 6.095, 6.439], [2.228, 9.314, 6.639], [4.652, 9.806, 9.288], [1.687, 5.056, 4.179], [8.416, 6.905, 9.425], [7.961, 7.376, 3.7], [8.741, 8.658, 0.411], [5.059, 1.074, 10.001], [1.329, 10.86, 2.773], [8.241, 5.612, 5.39], [2.896, 1.501, 0.109], [5.57, 10.491, 3.783], [0.47, 2.772, 7.031], [2.063, 7.638, 2.287], [4.284, 2.496, 4.425], [1.734, 5.862, 6.672], [4.042, 4.955, 4.336], [6.208, 4.821, 1.128], [3.673, 0.277, 7.405], [2.865, 2.354, 6.633], [8.725, 2.403, 10.922], [4.109, 1.024, 2.316]], "O": [[7.646, 6.717, 4.861], [9.206, 7.956, 3.552], [7.253, 6.436, 8.872], [9.888, 5.84, 2.28], [9.427, 3.306, 2.676], [3.037, 5.978, 7.107], [0.794, 10.262, 1.672], [0.811, 7.554, 2.873], [0.844, 7.592, 9.495], [2.941, 2.554, 5.269], [5.857, 4.087, 0.027], [2.616, 8.606, 5.542], [10.929, 2.498, 5.79], [5.174, 1.578, 5.039], [3.865, 1.708, 10.1], [4.601, 10.539, 8.121], [0.654, 4.314, 3.577], [3.141, 7.886, 3.088], [7.238, 2.267, 3.624], [5.204, 10.647, 10.34], [4.306, 6.081, 5.068], [0.689, 5.845, 7.524], [4.271, 8.566, 9.462], [10.495, 2.891, 8.028], [3.838, 2.068, 3.109], [6.17, 1.749, 9.667], [6.785, 10.752, 4.341], [9.989, 8.162, 0.967], [8.224, 7.92, 10.331], [1.406, 5.658, 5.345], [2.614, 10.626, 6.784], [5.401, 8.371, 1.348], [1.81, 2.861, 7.348], [10.001, 2.028, 10.844], [8.171, 9.74, 0.914], [1.328, 9.869, 9.595], [3.34, 0.775, 1.218], [2.215, 7.59, 0.944], [9.251, 4.936, 4.742], [1.417, 8.655, 7.485], [9.584, 6.37, 9.028], [3.796, 1.626, 7.306], [7.819, 5.103, 6.587], [7.095, 4.361, 2.058], [5.211, 0.132, 2.526], [6.277, 4.045, 8.356], [2.293, 10.354, 3.611], [0.82, 1.169, 2.967], [7.089, 7.411, 2.671], [1.646, 1.943, 10.919], [5.633, 6.065, 1.27], [7.9, 2.015, 1.039], [4.73, 9.58, 4.326], [2.882, 4.93, 3.558], [7.649, 1.634, 6.18], [8.197, 3.258, 9.975], [5.376, 6.203, 7.16], [0.653, 4.962, 10.065], [4.802, 3.853, 4.449]], "Si": [[10.22, 7.425, 2.406], [6.683, 5.477, 7.716], [10.021, 4.635, 3.348], [3.196, 9.113, 4.133], [7.87, 2.952, 2.36], [6.581, 3.314, 9.749], [0.246, 6.119, 9.075], [6.775, 1.367, 4.893]], "Zn": [[3.923, 7.876, 0.192], [6.323, 10.052, 0.954], [0.205, 1.138, 1.069], [1.199, 2.347, 4.33], [0.433, 3.12, 9.828], [0.897, 8.96, 0.269], [9.073, 2.536, 6.793]]}}, "run_times": ["melt and quench on the learned potential PET-MAD-S 1.6 (with VASP's single points, to correct its pressure), 6 runs (96 to 99 atoms): 7,141 to 9,021 s each on 4 vCPUs (AMD EPYC).", "r²SCAN+rVV10 relaxation in VASP, 6 runs (96 to 99 atoms): 700 to 3,146 s each on 16 vCPUs (AMD EPYC, Intel Xeon).", "r²SCAN response to a field in VASP, 4 runs (96 to 99 atoms): 812 to 2,421 s each on 16 vCPUs (AMD EPYC, Intel Xeon).", "r²SCAN+rVV10 force constants in VASP, 4 runs (96 to 99 atoms): 935 to 1,697 s each on 16 vCPUs (AMD EPYC).", "r²SCAN+rVV10 elastic constants in VASP, 6 runs (96 to 99 atoms): 1,336 to 2,747 s each on 16 vCPUs (AMD EPYC, Intel Xeon).", "HSE06 levels in VASP, 4 runs (96 to 99 atoms): 161 to 265 s each on 16 vCPUs (AMD EPYC).", "r²SCAN optical spectrum in VASP, 4 runs (96 to 99 atoms): 390 to 1,225 s each on 16 vCPUs (AMD EPYC, Intel Xeon).", "r²SCAN response to a field in VASP (again, by damped steps, as the Born charges had missed their sum rule), 2 runs (96 to 99 atoms): 724 to 2,325 s each on 16 vCPUs (AMD EPYC, Intel Xeon)."]}